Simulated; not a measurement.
{"formula": "PrTeCl", "space_group": "P4/nmm", "property": "Seebeck coefficient against doping and temperature", "of": {"carriers": "holes"}, "method": {"name": "Boltzmann equation at a constant relaxation time, on r²SCAN's bands with spin–orbit coupling and without rVV10", "program": "VASP 6.6.1 and BoltzTraP2 26.3.1", "known_error": "In our tests on 18 doped crystals with gaps under 1 eV in r²SCAN, it missed 76 measured coefficients by 24 μV/K in the median, and nine in ten by under 100. Our checks add no k-points between the lines that a note describes, so a value can occasionally be off by several times what they show, above all where many bands cross near an edge, as in a supercell."}, "notes": ["The bands are VASP's, with its own PAW files, since our DFT code can't give spin–orbit coupling with the PAW files that we made to hold 4f in the core. So their gap without the coupling can differ from the ground state's.", "Each mass is that of one parabolic band with as many holes and the same conductivity or Seebeck coefficient. Those are of the holes alone, and count the undoped crystal's own among them.", "The values without an axis are for grains of all orientations side by side.", "While one sign of carrier conducts, the coefficient depends on how the relaxation time changes with energy, and not on its length. The second set of values has scattering in proportion to the density of states, which in doped crystals missed measurements by more, nearly always falling short, and sometimes had the wrong sign.", "Doping only moves the Fermi level in the static crystal's bands, which is crude at 10²¹ per cm³. Phonon drag and polarons are left out, and whether the crystal can be so doped or so heated isn't calculated.", "The remaining notes are on the crystal's structure and ground state.", "Pr is calculated as trivalent, with its 4f electrons held in the core, so their moment and levels are left out. Its PAW file is pslibrary's, regenerated with an added f projector that was set by agreement with VASP.", "With spin–orbit coupling a gap in r²SCAN+rVV10 is usually too narrow, so it needn't be nearer the real one than the gap without.", "The ground state's values with spin–orbit coupling are our DFT code's without it, plus the changes that VASP finds in r²SCAN, since our DFT code can't add it with our PAW files that hold 4f electrons in the core."], "caution": "Some of these results are doubtful; see the notes after them.", "structure": {"origin_choice": 2, "cell": {"a": 4.484, "c": 8.239}, "sites": [["Pr", "2c", 0.25, 0.25, 0.2397], ["Te", "2c", 0.25, 0.25, 0.6363], ["Cl", "2a", 0.75, 0.25, 0]], "relaxed_in": "r²SCAN+rVV10", "starting_structure": "a calculated one from the Materials Project"}, "values": {"net_doping_per_cm3": [1e+18, 1e+19, 1e+20, 1e+21], "seebeck_coefficient_microvolt_per_K": {"300 K": [401, 214, 88, 24], "600 K": [399, 324, 159, 52], "900 K": [13, 302, 212, 82]}, "seebeck_coefficient_with_scattering_by_density_of_states_microvolt_per_K": {"300 K": [336, 149, 23, -5], "600 K": [270, 237, 76, -2], "900 K": [-138, 158, 122, 12]}, "seebeck_coefficient_by_axis_microvolt_per_K": {"a": {"300 K": [400, 213, 86, 23], "600 K": [405, 320, 155, 52], "900 K": [28, 304, 208, 84]}, "c": {"300 K": [414, 229, 125, 30], "600 K": [323, 371, 207, 50], "900 K": [-92, 287, 248, 67]}}, "conductivity_over_relaxation_time_1e18_per_ohm_m_s": {"300 K": [0.076, 0.73, 5.6, 31], "600 K": [0.072, 0.58, 5.0, 29], "900 K": [0.33, 0.56, 4.3, 27]}, "conductivity_over_relaxation_time_by_axis_1e18_per_ohm_m_s": {"a": {"300 K": [0.11, 1.0, 7.9, 39], "600 K": [0.1, 0.81, 6.9, 38], "900 K": [0.43, 0.76, 5.9, 36]}, "c": {"300 K": [0.012, 0.12, 1.1, 14], "600 K": [0.017, 0.12, 1.3, 12], "900 K": [0.12, 0.16, 1.3, 11]}}, "undoped_seebeck_coefficient_microvolt_per_K": {"300 K": 30, "600 K": -31, "900 K": -52}, "undoped_seebeck_coefficient_with_scattering_by_density_of_states_microvolt_per_K": {"300 K": -91, "600 K": -166, "900 K": -180}, "undoped_seebeck_coefficient_by_axis_microvolt_per_K": {"a": {"300 K": 84, "600 K": -4, "900 K": -38}, "c": {"300 K": -442, "600 K": -235, "900 K": -151}}, "undoped_conductivity_over_relaxation_time_1e18_per_ohm_m_s": {"300 K": 0.0002, "600 K": 0.043, "900 K": 0.33}, "undoped_conductivity_over_relaxation_time_by_axis_1e18_per_ohm_m_s": {"a": {"300 K": 0.00026, "600 K": 0.056, "900 K": 0.44}, "c": {"300 K": 6.1e-05, "600 K": 0.015, "900 K": 0.13}}, "undoped_carriers_of_each_sign_per_cm3": {"300 K": 1300000000000000.0, "600 K": 3.2e+17, "900 K": 2.8e+18}, "fermi_level_below_the_valence_band_top_eV": {"300 K": [-0.05, 0.01, 0.13, 0.38], "600 K": [-0.17, -0.06, 0.09, 0.37], "900 K": [-0.24, -0.15, 0.05, 0.34]}, "conductivity_mass_in_electron_masses": {"300 K": [0.37, 0.39, 0.5, 0.92], "600 K": [0.47, 0.48, 0.56, 0.96], "900 K": [0.59, 0.59, 0.65, 1.0]}, "seebeck_mass_in_electron_masses": {"300 K": [0.49, 0.5, 0.67, 0.79], "600 K": [0.61, 0.62, 0.72, 0.87], "900 K": [0.72, 0.72, 0.77, 0.95]}, "highest_power_factor_over_relaxation_time_1e10_W_per_m_K2_s": {"300 K": 4.5, "600 K": 13, "900 K": 22}, "doping_at_that_power_factor_per_cm3": {"300 K": 1e+20, "600 K": 2e+20, "900 K": 3e+20}, "seebeck_coefficient_at_that_power_factor_microvolt_per_K": {"300 K": 77, "600 K": 129, "900 K": 145}, "with_a_coefficient_of_at_least_100_microvolt_per_K": {"highest_power_factor_over_relaxation_time_1e10_W_per_m_K2_s": {"300 K": 4.3}, "doping_at_that_power_factor_per_cm3": {"300 K": 7e+19}, "seebeck_coefficient_at_that_power_factor_microvolt_per_K": {"300 K": 100}}, "gap_of_these_bands_eV": 0.45}, "ground_state": {"method": "r²SCAN+rVV10", "program": "our DFT code", "energy_above_hull_meV_per_atom": 0, "magnetic_order_without_4f_moments": "none"}, "notes_on_the_results": {"notes": ["The undoped crystal's own electrons and holes change the coefficient by 10 μV/K or more up to 10¹⁸ per cm³ at 600 K and up to 10¹⁹ at 900 K, and the second set's often at heavier doping and lower temperature too. Those values hang on the gap, and on giving electrons and holes the same relaxation time. r²SCAN usually makes a gap too narrow. In our DFT code and without spin–orbit coupling, HSE06 gives these bands a gap of 1.01 eV.", "The bands have a gap of 0.45 eV, against a gap of 0.75 eV without spin–orbit coupling. The 4f electrons of Pr are held in the core. That leaves out their moments, which would scatter the carriers, and their levels, which may lie in the gap and trap them.", "Within 0.3 eV of their top, the valence bands have maxima at Γ (one valley) and at Γ (one valley, 0.14 eV lower).", "The sums count the calculated bands' states within 1.2 eV of the band edges, with BoltzTraP2's limit on the Fermi function's argument (fd._FD_XMAX) set to 60. For the second set, our script finds the mean squared velocity at each energy in bins of 0.005 meV, on up to eight randomly shifted k-meshes.", "BoltzTraP2 interpolated the bands from 161 k-points that symmetry leaves distinct, and misses further points near the edges by about 1 meV. The crystal's lattice planes lie up to 8.2 Å apart, so each k-point near a band edge was put on a line of 12 across the zone, at right angles to those planes. As a check, the sums were repeated with lines of half as many, and with a Fourier series that is smoother from one line to the next, each time with other random shifts. That changes the given tables of Seebeck coefficients and conductivities by 1% or less, with a coefficient's size taken as at least 86 μV/K and at most 500.", "The undoped values hang on the gap, and the coefficient above all on the assumption that electrons and holes have the same relaxation time. At 300 K the two sets disagree even in its sign, so the bands alone don't settle it. At 300 K they hold only for a perfect crystal, since a real one's defects can outnumber so few carriers.", "The highest power factor is sought among the dopings of 10¹⁷ to 10²¹ per cm³ that give the coefficient the carriers' own sign, and leave the Fermi level within 0.5 eV of the gap. At 300 K its coefficient is under 100 μV/K in size, so the carriers' own conduction of heat would leave a poor thermoelectric.", "The remaining notes are on the crystal's structure and ground state.", "The ground state's band edges weren't searched for again with spin–orbit coupling, so its gap with that may be too wide.", "At its size, the gap in r²SCAN+rVV10 is typically 20 to 40% too narrow, by our tests, and can be under half the real one."]}, "run_times": {"this_property": ["VASP, r²SCAN single point, 2 runs (6 atoms): 23 s (36 k-points, light settings) and 61 s (128 k-points) on 4 vCPUs (AMD EPYC).", "VASP, r²SCAN single point with band energies (6 atoms, 128 k-points, bands at 94 k-points): 3.0 min on 4 vCPUs (AMD EPYC).", "VASP, r²SCAN+SOC single point with band energies, 4 runs (6 atoms, 128 k-points): from 5.1 min (bands at 32 k-points) to 9.3 min (bands at 91 k-points) on 16 vCPUs (AMD EPYC), summing to 26 min.", "BoltzTraP2, band interpolation and Boltzmann transport, 3 runs (6 atoms, 4 bands): from 8 s to 8 s (both of those: 161 irreducible k-points) on 4 vCPUs (Intel Xeon), summing to 24 s.", "BoltzTraP2, band interpolation and search for valleys (6 atoms, 4 bands, 76 irreducible k-points): 3 s on 4 vCPUs (AMD EPYC).", "Together these used 7.3 vCPU-hours."]}}